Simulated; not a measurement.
{"formula": "MgC20N2F28", "space_group": "P-1", "property": "effective masses", "method": {"name": "r²SCAN+rVV10 without spin–orbit coupling or phonons, as the bare bands' conductivity masses, averaged over each edge's carriers at 300 K", "program": "The DFT code and BoltzTraP2 26.3.1"}, "notes": ["A carrier's mass is the harmonic mean over directions.", "The distance to the next band is the least at one k-point, among the states within 0.1 eV of the edge.", "A density-of-states mass gives the effective density of states at 300 K, and can lie under the conductivity mass where a band isn't parabolic.", "Values are capped at 50 mₑ. A heavier mass is only rough, and the interpolation's noise can make it far too light.", "Coordinates of k are in the reciprocal axes of the conventional cell.", "The remaining notes are on the crystal's structure and ground state.", "In a crystal of molecules, the gap in r²SCAN+rVV10 was typically 35 to 45% narrower than by G₀W₀ in our tests."], "caution": "Some of these results are doubtful; see the notes after them.", "structure": {"cell": {"a": 6.591, "b": 9.763, "c": 10.278, "alpha": 63.59, "beta": 87.55, "gamma": 75.67}, "sites": [["Mg", "1a", 0, 0, 0], ["C", "2i", 0.1168, 0.839, 0.2966], ["C", "2i", 0.1262, 0.13, 0.693], ["C", "2i", 0.1812, 0.9954, 0.2631], ["C", "2i", 0.2281, 0.7107, 0.4467], ["C", "2i", 0.2805, 0.5257, 0.2299], ["C", "2i", 0.3124, 0.6774, 0.1794], ["C", "2i", 0.3471, 0.4241, 0.8939], ["C", "2i", 0.3838, 0.5727, 0.8404], ["C", "2i", 0.4302, 0.4022, 0.2221], ["C", "2i", 0.5034, 0.6968, 0.1177], ["N", "2i", 0.1578, 0.8073, 0.1736], ["F", "2i", 0.1038, 0.1045, 0.1207], ["F", "2i", 0.1013, 0.4964, 0.2862], ["F", "2i", 0.1053, 0.0653, 0.3455], ["F", "2i", 0.1925, 0.256, 0.6662], ["F", "2i", 0.1688, 0.5773, 0.491], ["F", "2i", 0.1716, 0.3983, 0.9588], ["F", "2i", 0.1825, 0.763, 0.548], ["F", "2i", 0.2037, 0.0736, 0.6008], ["F", "2i", 0.2175, 0.0149, 0.8312], ["F", "2i", 0.2426, 0.6902, 0.8514], ["F", "2i", 0.3953, 0.259, 0.2727], ["F", "2i", 0.3873, 0.9737, 0.2651], ["F", "2i", 0.4367, 0.6762, 0.4418], ["F", "2i", 0.4572, 0.1607, 0.9361]], "relaxed_in": "r²SCAN+rVV10", "starting_structure": "a measured one from the Crystallography Open Database"}, "values": {"electron_mass_mₑ": 1.2, "electron_masses_by_direction_mₑ": {"at 3° from a": 0.86, "at 15° from b": 1.1, "at 5° from the normal to the ab plane": 2.2}, "electron_density_of_states_mass_mₑ": 1.2, "effective_density_of_conduction_states_at_300_K_per_cm3": 3.2e+19, "conduction_bottom_at": "Γ", "distance_to_the_next_conduction_band_eV": 0.35, "hole_mass_mₑ": "over 50", "hole_masses_by_direction_mₑ": {"at 20° from c": 35, "at 14° from [1−11]": "over 50", "at 24° from [110]": "over 50"}, "hole_density_of_states_mass_mₑ": 16, "effective_density_of_valence_states_at_300_K_per_cm3": 1.6e+21, "valence_top_at": "zone-boundary point k = (0, 0, 0.5)", "distance_to_the_next_valence_band_eV": 0.11}, "ground_state": {"method": "r²SCAN+rVV10", "program": "dft", "energy_above_hull_meV_per_atom": 309, "magnetic_order": "none"}, "notes_on_the_results": {"notes": ["Holes, whose edge lies at the zone-boundary point k = (0, 0, 0.5): 34.6 mₑ at 20° from c, 86 at 14° from [1−11] and 590 at 24° from [110], with a harmonic mean of 71. Their density-of-states mass, with all bands and valleys, is 16.1 mₑ. At the edge's own wavevector, the next band lies 0.17 eV lower. Among the states within 0.1 eV of the edge, that vertical distance falls to about 0.11 eV.", "The remaining notes are on the crystal's structure and ground state.", "Its volume ends 5% smaller than in the measured structure from which it began. The calculation leaves out thermal and zero-point expansion."], "on_the_method": {"known_error": "We have no test on crystals of molecules or on bands as narrow as its holes', whose masses depend strongly on the functional, and whose real carriers often hop as small polarons."}}, "run_times": {"this_property": ["r²SCAN+rVV10 single point with band energies, 5 runs (51 atoms, 24 k-points): from 25 s (bands at 52 k-points) to 3.0 min (bands at 320 k-points) on 16 vCPUs, summing to 7.2 min.", "BoltzTraP2, band interpolation and Boltzmann transport (51 atoms, 6 bands, 468 irreducible k-points): 5 s on 4 vCPUs (AMD EPYC).", "Together these used 1.9 vCPU-hours."]}}